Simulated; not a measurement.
{"formula": "FeP3O9", "space_group": "P2_12_12_1", "property": "orbital make-up of the electronic states", "method": {"name": "r²SCAN+U (U = 2.5 eV on Fe), with Löwdin's projections of the states", "program": "our DFT code", "known_error": "In our tests on eleven compounds of Cr to Ni, VASP's U, which acts on other orbitals than our DFT code's, gave the d states 1 to 9 points more of the valence edge, in one made the lowest empty state another band's, and moved the d states' centre up by up to 0.4 eV and the anion's p down by up to 0.6 in the five where those were compared, while another choice of orbitals often changes a share by 10 to 60% of itself."}, "notes": ["Our DFT code projects the states on free atoms' orbitals, made orthogonal by Löwdin's method, and our own script averages over energy, so counts and shares are approximate.", "A shell's centre is the mean energy of the middle 80% of its filled states, over all its element's atoms, and its marks are the means around their 10% and 90% points. Its count includes its share of the bonds, so a formally empty shell has one too.", "What a shell has below the lowest energy that is counted, as in the 2s bands of N, O and F, is left out, so its count can be short.", "Energies are from the valence-band top, and states are counted down to −12 eV. A shell may have gaps between its marks, so its centre is a mean and needn't be a level. Weight in a distant band can pull a mark far out, and the centre too.", "The U lowers the filled states of the shell that it acts on and raises the empty ones, so these figures depend on its size.", "The shares of the highest filled and the lowest empty state are means over any states that are degenerate with them. Those within 0.3 eV can differ, since a flatter band nearby can outweigh that state.", "The rest of the states lies in shells that aren't named, such as most elements' outer s, or in no orbital, as between the atoms. Most metals' empty p shells aren't projected on, so their neighbours' counts and shares take in part of that weight.", "The remaining notes are on the crystal's structure and ground state.", "In our tests on oxides, the gap in r²SCAN with a U missed measured ones by 0.5 eV on average, and was about as often too wide as too narrow.", "r²SCAN+U can choose the wrong magnetic order, or give one to a crystal that really has none."], "caution": "The crystal's structure or ground state is in some doubt; see the notes after the results.", "structure": {"cell": {"a": 8.403, "b": 8.496, "c": 8.55}, "sites": [["Fe", "4a", 0.133, 0.1407, 0.1466], ["P", "4a", 0.0333, 0.6788, 0.6906], ["P", "4a", 0.181, 0.5124, 0.1879], ["P", "4a", 0.2021, 0.1946, 0.5493], ["O", "4a", 0.042, 0.2239, 0.6455], ["O", "4a", 0.0941, 0.1223, 0.9165], ["O", "4a", 0.1, 0.5952, 0.32], ["O", "4a", 0.1001, 0.3731, 0.1184], ["O", "4a", 0.1345, 0.8128, 0.6375], ["O", "4a", 0.1442, 0.5349, 0.7439], ["O", "4a", 0.1549, 0.1619, 0.3852], ["O", "4a", 0.1907, 0.9146, 0.1359], ["O", "4a", 0.2197, 0.6339, 0.0513]], "relaxed_in": "r²SCAN+U (U = 2.5 eV on Fe)", "starting_structure": "a calculated one from the Alexandria database"}, "values": {"filled_shells": {"Fe 3d": {"electrons_per_atom": 5.6, "centre_eV": -5.48, "lower_mark_eV": -7.2, "upper_mark_eV": -1.6}, "P 3p": {"electrons_per_atom": 1.1, "centre_eV": -5.66, "lower_mark_eV": -9.9, "upper_mark_eV": -1.7}, "O 2p": {"electrons_per_atom": 5.0, "centre_eV": -2.85, "lower_mark_eV": -7.3, "upper_mark_eV": -0.4}}, "shares_within_0.3_eV_of_the_valence_band_top_percent": {"O 2p": 93, "Fe 3d": 4, "P 3p": 1, "the rest": 2}, "shares_within_0.3_eV_of_the_conduction_band_bottom_percent": {"Fe 3d": 91, "O 2p": 7, "P 3p": 1, "the rest": 1}, "shares_of_the_highest_filled_state_percent": {"O 2p": 91, "Fe 3d": 7, "P 3p": 1, "the rest": 2}, "shares_of_the_lowest_empty_state_percent": {"Fe 3d": 92, "O 2p": 6, "P 3p": 1, "the rest": 1}}, "ground_state": {"method": "r²SCAN+U", "program": "our DFT code", "energy_above_hull_meV_per_atom": 8, "magnetic_order": "antiferromagnetic"}, "notes_on_the_results": {"notes": ["The remaining notes are on the crystal's structure and ground state.", "The crystal lies 8 meV per atom above another structure of this formula, a measured one (COD 1520966) in space group Cc."]}, "run_times": {"this_property": ["Our DFT code, r²SCAN+U single point with density of states (52 atoms, 3×3×3 k-mesh, 7×7×7 k-mesh for the density of states, spin-polarised): 9.3 min on 16 vCPUs (AMD EPYC)."]}}